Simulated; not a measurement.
{"formula": "Cs3Pm3PaS8", "space_group": "R-3m", "property": "Bader charges", "method": {"name": "r²SCAN+rVV10, with Bader's analysis of the density", "program": "our DFT code", "known_error": "In our tests on ten compounds of lanthanides with 4f in the core, our DFT code's charge on the lanthanide was 0.03 to 0.08 e higher than VASP's, and no other element's differed by more."}, "notes": ["Sites are numbered by element in the order of the structure's list, and are given only where an element's atoms differ by 0.05 e or more.", "A Bader charge is not an oxidation state: in a salt it's usually smaller, and in an alloy it also counts how the atoms share the space.", "Our own script averages the atoms' charges, and gives any maximum of the density on a bond between two like atoms of a non-metal or metalloid to those atoms.", "The values leave out spin–orbit coupling.", "The remaining notes are on the crystal's structure and ground state.", "Few compounds of Pa have been made, so a missing competing phase is likelier than usual.", "Pm is calculated as trivalent, with its 4f electrons held in the core, so their moment and levels are left out. Its PAW file is pslibrary's, regenerated with an added f projector that was set by agreement with VASP.", "A partly filled 5f shell has several states in r²SCAN, and a calculation can end in one that is up to 0.1 eV per atom above the lowest, with another gap and another ranking of the magnetic orders.", "r²SCAN puts the filled 5f levels of protactinium too high and the empty ones too low, so the real gap may be much wider than r²SCAN's.", "The ground state's values with spin–orbit coupling are our DFT code's without it, plus the changes that VASP finds in r²SCAN, since our DFT code can't add it with our PAW files that hold 4f electrons in the core.", "r²SCAN+rVV10 can choose the wrong magnetic order, or give one to a crystal that really has none."], "caution": "The crystal's structure or ground state is in some doubt; see the notes after the results.", "structure": {"cell": {"a": 8.27, "c": 24.435}, "sites": [["Cs", "9d", 0.5, 0, 0.5], ["Pm", "9e", 0.5, 0, 0], ["Pa", "3a", 0, 0, 0], ["S", "6c", 0, 0, 0.2716], ["S", "18h", 0.162, 0.838, 0.0605]], "relaxed_in": "r²SCAN+rVV10", "starting_structure": "a calculated one from the Alexandria database"}, "values": {"mean_charges_e": {"Cs": 0.81, "Pm": 1.96, "Pa": 2.24, "S": -1.32}, "charges_of_unlike_sites_e": {"S1": -1.37, "S2": -1.3}, "mean_basin_volumes_Å3": {"Cs": 37.2, "Pm": 18.7, "Pa": 20.3, "S": 34.1}}, "ground_state": {"method": "r²SCAN+rVV10", "program": "our DFT code", "energy_above_hull_meV_per_atom": 8, "magnetic_order_without_4f_moments": "ferromagnetic", "kind_of_order_is_decided_in_this_method": false}, "notes_on_the_results": {"notes": ["The basins leave out 5% of the cell, where the density is under 0.001 electrons per bohr³.", "The remaining notes are on the crystal's structure and ground state.", "The ground state's moments on protactinium are the spins alone, without the orbital moments that spin–orbit coupling brings. The real moments on protactinium, and their order, may be quite different, or they may vanish.", "The magnetic order is undecided, since the lowest states are too close to rank with confidence. The spins lie 8.3 Å or more apart and hardly couple, so they would be paramagnetic at all but the lowest temperatures.", "The gap depends on the order: in r²SCAN+rVV10 and on the same k-points, another state, with opposed spins and no net moment, has a gap that is 0.06 eV wider.", "The ground state's band edges weren't searched for again with spin–orbit coupling, so its gap with that may be too wide."]}, "run_times": {"this_property": ["Our DFT code, r²SCAN+rVV10 single point with Bader charges (15 atoms, 108 k-points, spin-polarised): 60 s on 16 vCPUs (Intel Xeon)."]}}